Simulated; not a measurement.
{"material": "amorphous Mg₀.₈Al₀.₂O₀.₆₇N₀.₂₉ on GaN", "family": "amorphous insulators on GaN and silicon carbide", "design": {"channel": "GaN", "host": "Mg", "guest": "Al", "share": 0.2, "nitrogen": 0.3}, "what": "one periodic stack of amorphous Mg₀.₈Al₀.₂O₀.₆₇N₀.₂₉ and GaN(0001), with two interfaces", "formula": "Al15Ga120Mg59H18N143O56", "method": "Quenched from the melt with the learned potential PET-MAD, and partly relaxed in r²SCAN with the channel's inner planes held. The barriers use this stack's line-up, HSE06 edges for the channel, and dielectric-dependent PBE0 edges for the vibrating glass. The channel is two mirrored halves, whose backs are capped with hydrogen and face each other across a gap.", "check_against_measurements": {"summary": "Barriers for holes were compared with 18 photoemission values from three groups, mostly of simple oxides on GaN. A change of insulator within one group's values was 0.63 eV off, against 1.03 eV for predicting no change, but among the metal oxides alone it was hardly better than predicting no change. Barriers for electrons failed the same check (1.6 eV off, no better than no change), and oxynitrides, the interface's own dipole and the other properties are unchecked.", "properties": {"barrier for holes": {"bar": "missed, with an error in a change of 0.63 eV, where 0.5 was allowed and predicting no change gives 1.03", "least_change_taken_as_resolved": "0.65 eV"}}, "failed": {"barrier for electrons": "an error in a change of 1.63 eV, against a bar of 0.50 and 1.60 for predicting no change"}}, "known_limit": "Against 12 measured cases on GaN and SiC, ten of this method's conduction edges were within about 0.8 eV, as often high as low. MgO's was about 3 eV too low, and that of an oxide of Al and Ti 1.5 eV too high. So a change in the barrier for electrons between insulators was no better than predicting none.", "caveats": ["By our own rule, a cell is partly crystallised if its cations' strongest Bragg peak is over half a perfect crystal's. Glassy ones have 0.15 to 0.4 of it, and some lie between.", "The hybrid's gaps of these glasses can miss those of real films by about 2 eV either way. Silica's is 9.9 eV against a measured 8.9 (Afanas'ev and Stesmans, 2000), and MgO's barriers on GaN are 2.3 eV for holes and 0.1 for electrons, against a measured 1.2 and 2.8 (Supardan and colleagues, 2019)."], "why_null": "On GaN, this method put the conduction edge about 3 eV too low for MgO, and 1.5 eV too high for an oxide of Al and Ti, so it gives no barrier for electrons for insulators like those.", "against_photoemission": "This very pair wasn't compared. In the check's MgO on GaN, the insulator's conduction edge over the channel's valence edge is 2.91 eV below one group's measured value, and the barrier for holes is 1.12 eV above one group's measured value. Nitrogen moves the valence edge, and this design may miss by another amount.", "quench_ps": 13.8, "partly_crystallised": false, "strongest_bragg_peak_of_the_cations": 0.208, "barriers_ev": {"electrons": null, "holes": -0.298}, "r2scan_gap_at_one_k_point_ev": 0.898, "largest_force_left_ev_angstrom": 0.124, "structure_from_learned_potential": {"lattice_angstrom": [[9.567, 5.524, 0.0], [-9.567, 5.524, 0.0], [0.0, 0.0, 48.666]], "sites_fractional": [["Ga", 0.0015, 0.5068, 0.574], ["Ga", 0.1709, 0.8425, 0.5746], ["Ga", 0.9987, 0.0063, 0.5749], ["Ga", 0.1704, 0.34, 0.5743], ["Ga", 0.3402, 0.6714, 0.5781], ["Ga", 0.3319, 0.1682, 0.5783], ["Ga", 0.5036, 0.5066, 0.5769], ["Ga", 0.6679, 0.8389, 0.5756], ["Ga", 0.5019, 0.0059, 0.5768], ["Ga", 0.669, 0.337, 0.5809], ["Ga", 0.8364, 0.6772, 0.5752], ["Ga", 0.8345, 0.1718, 0.5746], ["N", 0.1714, 0.6732, 0.5635], ["N", 0.3353, 0.0072, 0.5626], ["N", 0.167, 0.171, 0.5631], ["N", 0.3374, 0.5047, 0.5632], ["N", 0.5018, 0.8368, 0.5628], ["N", 0.502, 0.337, 0.5653], ["N", 0.6678, 0.6717, 0.5632], ["N", 0.8334, 0.0041, 0.5625], ["N", 0.67, 0.1758, 0.5633], ["N", 0.8324, 0.5057, 0.5641], ["N", 0.0029, 0.8415, 0.5628], ["N", 0.0031, 0.3399, 0.5628], ["Ga", 0.1684, 0.6678, 0.5231], ["Ga", 0.3343, 0.0016, 0.523], ["Ga", 0.1677, 0.167, 0.523], ["Ga", 0.3346, 0.5014, 0.523], ["Ga", 0.4999, 0.8338, 0.5232], ["Ga", 0.5006, 0.3333, 0.5244], ["Ga", 0.6662, 0.667, 0.5229], ["Ga", 0.8329, 0.0001, 0.5225], ["Ga", 0.6663, 0.1682, 0.5234], ["Ga", 0.8316, 0.4993, 0.5235], ["Ga", 0.0006, 0.8343, 0.5225], ["Ga", 0.0003, 0.3338, 0.5225], ["N", 0.0, 0.5, 0.51], ["N", 0.1667, 0.8333, 0.51], ["N", 0.0, 0.0, 0.51], ["N", 0.1667, 0.3333, 0.51], ["N", 0.3333, 0.6667, 0.51], ["N", 0.3333, 0.1667, 0.51], ["N", 0.5, 0.5, 0.51], ["N", 0.6667, 0.8333, 0.51], ["N", 0.5, 0.0, 0.51], ["N", 0.6667, 0.3333, 0.51], ["N", 0.8333, 0.6667, 0.51], ["N", 0.8333, 0.1667, 0.51], ["Ga", 0.0, 0.5, 0.4698], ["Ga", 0.1667, 0.8333, 0.4698], ["Ga", 0.0, 0.0, 0.4698], ["Ga", 0.1667, 0.3333, 0.4698], ["Ga", 0.3333, 0.6667, 0.4698], ["Ga", 0.3333, 0.1667, 0.4698], ["Ga", 0.5, 0.5, 0.4698], ["Ga", 0.6667, 0.8333, 0.4698], ["Ga", 0.5, 0.0, 0.4698], ["Ga", 0.6667, 0.3333, 0.4698], ["Ga", 0.8333, 0.6667, 0.4698], ["Ga", 0.8333, 0.1667, 0.4698], ["N", 0.1667, 0.6667, 0.4566], ["N", 0.3333, 1.0, 0.4566], ["N", 0.1667, 0.1667, 0.4566], ["N", 0.3333, 0.5, 0.4566], ["N", 0.5, 0.8333, 0.4566], ["N", 0.5, 0.3333, 0.4566], ["N", 0.6667, 0.6667, 0.4566], ["N", 0.8333, 1.0, 0.4566], ["N", 0.6667, 0.1667, 0.4566], ["N", 0.8333, 0.5, 0.4566], ["N", 0.0, 0.8333, 0.4566], ["N", 1.0, 0.3333, 0.4566], ["Ga", 0.1667, 0.6667, 0.4164], ["Ga", 0.3333, 1.0, 0.4164], ["Ga", 0.1667, 0.1667, 0.4164], ["Ga", 0.3333, 0.5, 0.4164], ["Ga", 0.5, 0.8333, 0.4164], ["Ga", 0.5, 0.3333, 0.4164], ["Ga", 0.6667, 0.6667, 0.4164], ["Ga", 0.8333, 1.0, 0.4164], ["Ga", 0.6667, 0.1667, 0.4164], ["Ga", 0.8333, 0.5, 0.4164], ["Ga", 0.0, 0.8333, 0.4164], ["Ga", 1.0, 0.3333, 0.4164], ["N", 0.0, 0.5, 0.4033], ["N", 0.1667, 0.8333, 0.4033], ["N", 0.0, 0.0, 0.4033], ["N", 0.1667, 0.3333, 0.4033], ["N", 0.3333, 0.6667, 0.4033], ["N", 0.3333, 0.1667, 0.4033], ["N", 0.5, 0.5, 0.4033], ["N", 0.6667, 0.8333, 0.4033], ["N", 0.5, 0.0, 0.4033], ["N", 0.6667, 0.3333, 0.4033], ["N", 0.8333, 0.6667, 0.4033], ["N", 0.8333, 0.1667, 0.4033], ["Ga", 0.0, 0.5, 0.3631], ["Ga", 0.1667, 0.8333, 0.3631], ["Ga", 0.0, 0.0, 0.3631], ["Ga", 0.1667, 0.3333, 0.3631], ["Ga", 0.3333, 0.6667, 0.3631], ["Ga", 0.3333, 0.1667, 0.3631], ["Ga", 0.5, 0.5, 0.3631], ["Ga", 0.6667, 0.8333, 0.3631], ["Ga", 0.5, 0.0, 0.3631], ["Ga", 0.6667, 0.3333, 0.3631], ["Ga", 0.8333, 0.6667, 0.3631], ["Ga", 0.8333, 0.1667, 0.3631], ["N", 0.1667, 0.6667, 0.3499], ["N", 0.3333, 1.0, 0.3499], ["N", 0.1667, 0.1667, 0.3499], ["N", 0.3333, 0.5, 0.3499], ["N", 0.5, 0.8333, 0.3499], ["N", 0.5, 0.3333, 0.3499], ["N", 0.6667, 0.6667, 0.3499], ["N", 0.8333, 1.0, 0.3499], ["N", 0.6667, 0.1667, 0.3499], ["N", 0.8333, 0.5, 0.3499], ["N", 0.0, 0.8333, 0.3499], ["N", 1.0, 0.3333, 0.3499], ["H", 0.3333, 1.0, 0.329], ["H", 0.1667, 0.1667, 0.329], ["H", 0.3333, 0.5, 0.329], ["H", 0.5, 0.8333, 0.329], ["H", 0.6667, 0.6667, 0.329], ["H", 0.6667, 0.1667, 0.329], ["H", 0.8333, 0.5, 0.329], ["H", 0.0, 0.8333, 0.329], ["H", 1.0, 0.3333, 0.329], ["Ga", 0.0026, 0.4989, 0.0007], ["Ga", 0.1666, 0.8309, 0.0003], ["Ga", 0.9972, 0.9917, 0.9966], ["Ga", 0.1673, 0.3251, 0.9995], ["Ga", 0.3302, 0.6609, 0.0017], ["Ga", 0.3298, 0.1572, 0.9997], ["Ga", 0.4933, 0.494, 0.9945], ["Ga", 0.6624, 0.8264, 0.007], ["Ga", 0.4996, 0.9961, 0.0015], ["Ga", 0.6706, 0.3312, 0.9981], ["Ga", 0.8354, 0.6644, 0.9988], ["Ga", 0.834, 0.1643, 0.0064], ["N", 0.1648, 0.6647, 0.0142], ["N", 0.3335, 0.9947, 0.0141], ["N", 0.1622, 0.1574, 0.0131], ["N", 0.332, 0.4935, 0.0132], ["N", 0.4987, 0.8295, 0.0148], ["N", 0.5011, 0.3288, 0.0108], ["N", 0.6646, 0.6598, 0.0119], ["N", 0.8319, 0.9955, 0.0129], ["N", 0.6677, 0.1654, 0.0134], ["N", 0.8326, 0.4967, 0.0129], ["N", 0.9984, 0.8294, 0.013], ["N", 0.0011, 0.3299, 0.0134], ["Ga", 0.1665, 0.6672, 0.0538], ["Ga", 0.3323, 0.9995, 0.0537], ["Ga", 0.1663, 0.1654, 0.0528], ["Ga", 0.3341, 0.4987, 0.0529], ["Ga", 0.4983, 0.8327, 0.0548], ["Ga", 0.4999, 0.3331, 0.0518], ["Ga", 0.6659, 0.6624, 0.0532], ["Ga", 0.8353, 0.9994, 0.0546], ["Ga", 0.6654, 0.1675, 0.0542], ["Ga", 0.833, 0.4996, 0.0529], ["Ga", 0.0, 0.833, 0.0529], ["Ga", 0.0027, 0.3352, 0.0541], ["N", 0.0, 0.5, 0.0665], ["N", 0.1667, 0.8333, 0.0665], ["N", 0.0, 0.0, 0.0665], ["N", 0.1667, 0.3333, 0.0665], ["N", 0.3333, 0.6667, 0.0665], ["N", 0.3333, 0.1667, 0.0665], ["N", 0.5, 0.5, 0.0665], ["N", 0.6667, 0.8333, 0.0665], ["N", 0.5, 0.0, 0.0665], ["N", 0.6667, 0.3333, 0.0665], ["N", 0.8333, 0.6667, 0.0665], ["N", 0.8333, 0.1667, 0.0665], ["Ga", 0.0, 0.5, 0.1067], ["Ga", 0.1667, 0.8333, 0.1067], ["Ga", 0.0, 0.0, 0.1067], ["Ga", 0.1667, 0.3333, 0.1067], ["Ga", 0.3333, 0.6667, 0.1067], ["Ga", 0.3333, 0.1667, 0.1067], ["Ga", 0.5, 0.5, 0.1067], ["Ga", 0.6667, 0.8333, 0.1067], ["Ga", 0.5, 0.0, 0.1067], ["Ga", 0.6667, 0.3333, 0.1067], ["Ga", 0.8333, 0.6667, 0.1067], ["Ga", 0.8333, 0.1667, 0.1067], ["N", 0.1667, 0.6667, 0.1199], ["N", 0.3333, 1.0, 0.1199], ["N", 0.1667, 0.1667, 0.1199], ["N", 0.3333, 0.5, 0.1199], ["N", 0.5, 0.8333, 0.1199], ["N", 0.5, 0.3333, 0.1199], ["N", 0.6667, 0.6667, 0.1199], ["N", 0.8333, 1.0, 0.1199], ["N", 0.6667, 0.1667, 0.1199], ["N", 0.8333, 0.5, 0.1199], ["N", 0.0, 0.8333, 0.1199], ["N", 1.0, 0.3333, 0.1199], ["Ga", 0.1667, 0.6667, 0.1601], ["Ga", 0.3333, 1.0, 0.1601], ["Ga", 0.1667, 0.1667, 0.1601], ["Ga", 0.3333, 0.5, 0.1601], ["Ga", 0.5, 0.8333, 0.1601], ["Ga", 0.5, 0.3333, 0.1601], ["Ga", 0.6667, 0.6667, 0.1601], ["Ga", 0.8333, 1.0, 0.1601], ["Ga", 0.6667, 0.1667, 0.1601], ["Ga", 0.8333, 0.5, 0.1601], ["Ga", 0.0, 0.8333, 0.1601], ["Ga", 1.0, 0.3333, 0.1601], ["N", 0.0, 0.5, 0.1733], ["N", 0.1667, 0.8333, 0.1733], ["N", 0.0, 0.0, 0.1733], ["N", 0.1667, 0.3333, 0.1733], ["N", 0.3333, 0.6667, 0.1733], ["N", 0.3333, 0.1667, 0.1733], ["N", 0.5, 0.5, 0.1733], ["N", 0.6667, 0.8333, 0.1733], ["N", 0.5, 0.0, 0.1733], ["N", 0.6667, 0.3333, 0.1733], ["N", 0.8333, 0.6667, 0.1733], ["N", 0.8333, 0.1667, 0.1733], ["Ga", 0.0, 0.5, 0.2135], ["Ga", 0.1667, 0.8333, 0.2135], ["Ga", 0.0, 0.0, 0.2135], ["Ga", 0.1667, 0.3333, 0.2135], ["Ga", 0.3333, 0.6667, 0.2135], ["Ga", 0.3333, 0.1667, 0.2135], ["Ga", 0.5, 0.5, 0.2135], ["Ga", 0.6667, 0.8333, 0.2135], ["Ga", 0.5, 0.0, 0.2135], ["Ga", 0.6667, 0.3333, 0.2135], ["Ga", 0.8333, 0.6667, 0.2135], ["Ga", 0.8333, 0.1667, 0.2135], ["N", 0.1667, 0.6667, 0.2266], ["N", 0.3333, 1.0, 0.2266], ["N", 0.1667, 0.1667, 0.2266], ["N", 0.3333, 0.5, 0.2266], ["N", 0.5, 0.8333, 0.2266], ["N", 0.5, 0.3333, 0.2266], ["N", 0.6667, 0.6667, 0.2266], ["N", 0.8333, 1.0, 0.2266], ["N", 0.6667, 0.1667, 0.2266], ["N", 0.8333, 0.5, 0.2266], ["N", 0.0, 0.8333, 0.2266], ["N", 1.0, 0.3333, 0.2266], ["H", 0.3333, 1.0, 0.2476], ["H", 0.1667, 0.1667, 0.2476], ["H", 0.3333, 0.5, 0.2476], ["H", 0.5, 0.8333, 0.2476], ["H", 0.6667, 0.6667, 0.2476], ["H", 0.6667, 0.1667, 0.2476], ["H", 0.8333, 0.5, 0.2476], ["H", 0.0, 0.8333, 0.2476], ["H", 1.0, 0.3333, 0.2476], ["O", 0.9731, 0.1678, 0.7094], ["O", 0.6659, 0.1673, 0.7983], ["Mg", 0.2518, 0.1338, 0.8367], ["Mg", 0.7165, 0.4241, 0.8896], ["Mg", 0.9111, 0.9137, 0.838], ["O", 0.5762, 0.314, 0.8584], ["Mg", 0.616, 0.7636, 0.7011], ["Mg", 0.6704, 0.3944, 0.6691], ["O", 0.5407, 0.5006, 0.8242], ["N", 0.0703, 0.0799, 0.8145], ["N", 0.8503, 0.2002, 0.9302], ["Mg", 0.2996, 0.5048, 0.9485], ["O", 0.192, 0.759, 0.8145], ["O", 0.166, 0.8416, 0.6137], ["N", 0.9827, 0.9772, 0.9585], ["O", 0.5101, 0.5168, 0.6161], ["O", 0.528, 0.5728, 0.7176], ["Mg", 0.8595, 0.8055, 0.9328], ["Mg", 0.6043, 0.8159, 0.773], ["Mg", 0.1152, 0.2907, 0.8096], ["Mg", 0.3537, 0.2842, 0.9402], ["O", 0.7236, 0.8612, 0.7382], ["Mg", 0.0013, 0.3487, 0.6271], ["O", 0.3286, 0.6708, 0.9651], ["O", 0.3644, 0.828, 0.9107], ["Mg", 0.5383, 0.9933, 0.683], ["N", 0.3096, 0.1646, 0.6175], ["O", 0.6759, 0.8419, 0.6144], ["Mg", 0.0137, 0.5001, 0.8851], ["Al", 0.4166, 0.4902, 0.8481], ["Mg", 0.3403, 0.0038, 0.6295], ["O", 0.8485, 0.1781, 0.6126], ["Mg", 0.733, 0.7333, 0.8751], ["N", 0.2307, 0.985, 0.8652], ["Mg", 0.6965, 0.6744, 0.8051], ["O", 0.7621, 0.3397, 0.6942], ["N", 0.75, 0.8906, 0.8041], ["N", 0.814, 0.6845, 0.8399], ["O", 0.1128, 0.6464, 0.6993], ["N", 0.531, 0.2902, 0.7512], ["O", 0.5038, 0.6288, 0.8724], ["Al", 0.9253, 0.0147, 0.7887], ["Mg", 0.3128, 0.1567, 0.6723], ["Mg", 0.1813, 0.3159, 0.8887], ["Al", 0.8878, 0.7486, 0.6816], ["O", 0.9074, 0.7631, 0.7181], ["O", 0.1704, 0.837, 0.9615], ["Mg", 0.3493, 0.6755, 0.8881], ["Al", 0.8769, 0.3714, 0.9419], ["O", 0.1647, 0.3322, 0.6139], ["Mg", 0.0626, 0.5315, 0.7388], ["O", 0.5289, 0.3578, 0.912], ["O", 0.7062, 0.0564, 0.6597], ["Mg", 0.1609, 0.5641, 0.8264], ["Al", 0.566, 0.2565, 0.7873], ["O", 0.7417, 0.7675, 0.6701], ["N", 0.1774, 0.6806, 0.8661], ["O", 0.7059, 0.3252, 0.9593], ["Mg", 0.0624, 0.0552, 0.6945], ["Al", 0.7019, 0.4732, 0.8361], ["O", 0.0739, 0.6838, 0.7618], ["Mg", 0.8213, 0.2004, 0.6874], ["Mg", 0.6966, 0.2769, 0.7318], ["O", 0.0074, 0.4996, 0.9631], ["Mg", 0.5728, 0.1545, 0.8403], ["O", 0.9835, 0.3588, 0.6661], ["O", 0.2984, 0.4804, 0.6719], ["N", 0.9016, 0.9523, 0.8804], ["Mg", 0.3508, 0.8357, 0.9488], ["Mg", 0.4914, 0.3367, 0.627], ["O", 0.4289, 0.8062, 0.7618], ["O", 0.7134, 0.6448, 0.911], ["N", 0.3396, 0.6654, 0.617], ["O", 0.0658, 0.8549, 0.916], ["O", 0.7504, 0.1424, 0.8525], ["Al", 0.8916, 0.3181, 0.8457], ["N", 0.6331, 0.0728, 0.722], ["Mg", 0.2612, 0.8052, 0.7768], ["Mg", 0.8074, 0.0706, 0.736], ["Mg", 0.6533, 0.1275, 0.9439], ["N", 0.4812, 0.4848, 0.9562], ["Mg", 0.6662, 0.4947, 0.9429], ["Mg", 0.0148, 0.1611, 0.9416], ["Al", 0.8368, 0.7992, 0.7468], ["Al", 0.3755, 0.1549, 0.7327], ["Al", 0.4613, 0.9204, 0.7323], ["Mg", 0.5894, 0.5064, 0.7494], ["N", 0.4405, 0.7966, 0.7026], ["O", 0.005, 0.5152, 0.6132], ["Al", 0.2847, 0.8594, 0.8438], ["O", 0.3758, 0.0157, 0.67], ["Mg", 0.1185, 0.3187, 0.6823], ["N", 0.2647, 0.2057, 0.7131], ["N", 0.185, 0.1491, 0.9128], ["Mg", 0.8482, 0.5336, 0.6259], ["Mg", 0.6589, 0.9955, 0.8226], ["O", 0.9965, 0.0193, 0.6147], ["Al", 0.0834, 0.9931, 0.8898], ["O", 0.4666, 0.9488, 0.8376], ["Mg", 0.9864, 0.6656, 0.8457], ["N", 0.6778, 0.3483, 0.6211], ["O", 0.1371, 0.1784, 0.6612], ["O", 0.9068, 0.1476, 0.7714], ["N", 0.5038, 0.0074, 0.6143], ["O", 0.3959, 0.1699, 0.8053], ["N", 0.8733, 0.3836, 0.7545], ["Al", 0.1482, 0.9923, 0.9451], ["Mg", 0.393, 0.4541, 0.7948], ["O", 0.8383, 0.6545, 0.9607], ["Mg", 0.5078, 0.8432, 0.6261], ["N", 0.9845, 0.3669, 0.813], ["O", 0.5123, 0.99, 0.9647], ["Mg", 0.0071, 0.662, 0.9443], ["Mg", 0.8716, 0.5435, 0.775], ["Mg", 0.6804, 0.685, 0.6322], ["O", 0.3049, 0.1218, 0.9624], ["Mg", 0.8582, 0.1212, 0.8859], ["Mg", 0.4026, 0.6224, 0.7409], ["Mg", 0.2177, 0.8564, 0.6896], ["N", 0.3049, 0.9617, 0.7378], ["O", 0.3139, 0.314, 0.8608], ["O", 0.8914, 0.4945, 0.9163], ["Mg", 0.1493, 0.2829, 0.7394], ["O", 0.9933, 0.942, 0.7618], ["Mg", 0.3349, 0.4993, 0.6326], ["O", 0.2881, 0.4868, 0.8247], ["Mg", 0.2712, 0.6137, 0.6936], ["Mg", 0.4061, 0.4176, 0.6948], ["O", 0.8451, 0.5828, 0.6653], ["O", 0.5111, 0.6083, 0.7726], ["O", 0.2986, 0.4948, 0.9086], ["N", 0.8544, 0.4588, 0.8565], ["Mg", 0.2168, 0.1189, 0.7834], ["Mg", 0.019, 0.8642, 0.6309], ["O", 0.011, 0.3209, 0.8739], ["O", 0.2096, 0.4817, 0.7282], ["O", 0.1642, 0.3189, 0.9619], ["Al", 0.1548, 0.173, 0.6259], ["Mg", 0.2142, 0.8385, 0.8947], ["Mg", 0.9441, 0.4972, 0.6835], ["Mg", 0.8186, 0.01, 0.6332], ["Mg", 0.0876, 0.8377, 0.7406], ["Al", 0.8589, 0.2769, 0.7843], ["O", 0.2326, 0.3015, 0.7761], ["O", 0.848, 0.7001, 0.6136], ["O", 0.7021, 0.4215, 0.8012], ["O", 0.7718, 0.6497, 0.7673], ["Mg", 0.1759, 0.6793, 0.6221], ["N", 0.0616, 0.8913, 0.672], ["Mg", 0.504, 0.5388, 0.9098], ["Mg", 0.4011, 0.229, 0.8838], ["Mg", 0.6756, 0.1643, 0.6287], ["O", 0.4802, 0.3442, 0.6672]]}, "structure_after_r2scan": {"lattice_angstrom": [[9.567, 5.524, 0.0], [-9.567, 5.524, 0.0], [0.0, 0.0, 48.666]], "sites_fractional": [["Ga", 0.0009, 0.506, 0.5745], ["Ga", 0.1694, 0.84, 0.5751], ["Ga", 0.9975, 0.0046, 0.5752], ["Ga", 0.1688, 0.3386, 0.5747], ["Ga", 0.3384, 0.6706, 0.5787], ["Ga", 0.3294, 0.1661, 0.5782], ["Ga", 0.5019, 0.505, 0.5771], ["Ga", 0.6664, 0.8371, 0.5759], ["Ga", 0.5003, 0.0035, 0.577], ["Ga", 0.6672, 0.335, 0.5809], ["Ga", 0.8353, 0.6754, 0.5755], ["Ga", 0.8329, 0.1701, 0.575], ["N", 0.1699, 0.6717, 0.5635], ["N", 0.3332, 0.0048, 0.5626], ["N", 0.1649, 0.1698, 0.563], ["N", 0.3359, 0.5035, 0.5634], ["N", 0.5008, 0.8349, 0.5628], ["N", 0.5003, 0.3356, 0.5652], ["N", 0.6669, 0.6702, 0.5633], ["N", 0.8322, 0.0026, 0.5627], ["N", 0.6688, 0.174, 0.5632], ["N", 0.8319, 0.5044, 0.5642], ["N", 0.0018, 0.84, 0.563], ["N", 0.0019, 0.3388, 0.563], ["Ga", 0.1683, 0.6678, 0.5233], ["Ga", 0.334, 0.0013, 0.5232], ["Ga", 0.1674, 0.167, 0.523], ["Ga", 0.3345, 0.5013, 0.5233], ["Ga", 0.4997, 0.8335, 0.5234], ["Ga", 0.5005, 0.3333, 0.5245], ["Ga", 0.6662, 0.6669, 0.5232], ["Ga", 0.8328, 0.0, 0.5228], ["Ga", 0.6662, 0.168, 0.5236], ["Ga", 0.8316, 0.4993, 0.5237], ["Ga", 0.0005, 0.8342, 0.5228], ["Ga", 0.0002, 0.3338, 0.5228], ["N", 0.0, 0.5, 0.51], ["N", 0.1667, 0.8333, 0.51], ["N", 0.0, 0.0, 0.51], ["N", 0.1667, 0.3333, 0.51], ["N", 0.3333, 0.6667, 0.51], ["N", 0.3333, 0.1667, 0.51], ["N", 0.5, 0.5, 0.51], ["N", 0.6667, 0.8333, 0.51], ["N", 0.5, 0.0, 0.51], ["N", 0.6667, 0.3333, 0.51], ["N", 0.8333, 0.6667, 0.51], ["N", 0.8333, 0.1667, 0.51], ["Ga", 0.0, 0.5, 0.4698], ["Ga", 0.1667, 0.8333, 0.4698], ["Ga", 0.0, 0.0, 0.4698], ["Ga", 0.1667, 0.3333, 0.4698], ["Ga", 0.3333, 0.6667, 0.4698], ["Ga", 0.3333, 0.1667, 0.4698], ["Ga", 0.5, 0.5, 0.4698], ["Ga", 0.6667, 0.8333, 0.4698], ["Ga", 0.5, 0.0, 0.4698], ["Ga", 0.6667, 0.3333, 0.4698], ["Ga", 0.8333, 0.6667, 0.4698], ["Ga", 0.8333, 0.1667, 0.4698], ["N", 0.1667, 0.6667, 0.4566], ["N", 0.3333, 1.0, 0.4566], ["N", 0.1667, 0.1667, 0.4566], ["N", 0.3333, 0.5, 0.4566], ["N", 0.5, 0.8333, 0.4566], ["N", 0.5, 0.3333, 0.4566], ["N", 0.6667, 0.6667, 0.4566], ["N", 0.8333, 1.0, 0.4566], ["N", 0.6667, 0.1667, 0.4566], ["N", 0.8333, 0.5, 0.4566], ["N", 0.0, 0.8333, 0.4566], ["N", 1.0, 0.3333, 0.4566], ["Ga", 0.1667, 0.6667, 0.4164], ["Ga", 0.3333, 1.0, 0.4164], ["Ga", 0.1667, 0.1667, 0.4164], ["Ga", 0.3333, 0.5, 0.4164], ["Ga", 0.5, 0.8333, 0.4164], ["Ga", 0.5, 0.3333, 0.4164], ["Ga", 0.6667, 0.6667, 0.4164], ["Ga", 0.8333, 1.0, 0.4164], ["Ga", 0.6667, 0.1667, 0.4164], ["Ga", 0.8333, 0.5, 0.4164], ["Ga", 0.0, 0.8333, 0.4164], ["Ga", 1.0, 0.3333, 0.4164], ["N", 0.0, 0.5, 0.4033], ["N", 0.1667, 0.8333, 0.4033], ["N", 0.0, 0.0, 0.4033], ["N", 0.1667, 0.3333, 0.4033], ["N", 0.3333, 0.6667, 0.4033], ["N", 0.3333, 0.1667, 0.4033], ["N", 0.5, 0.5, 0.4033], ["N", 0.6667, 0.8333, 0.4033], ["N", 0.5, 0.0, 0.4033], ["N", 0.6667, 0.3333, 0.4033], ["N", 0.8333, 0.6667, 0.4033], ["N", 0.8333, 0.1667, 0.4033], ["Ga", 0.0, 0.5, 0.3631], ["Ga", 0.1667, 0.8333, 0.3631], ["Ga", 0.0, 0.0, 0.3631], ["Ga", 0.1667, 0.3333, 0.3631], ["Ga", 0.3333, 0.6667, 0.3631], ["Ga", 0.3333, 0.1667, 0.3631], ["Ga", 0.5, 0.5, 0.3631], ["Ga", 0.6667, 0.8333, 0.3631], ["Ga", 0.5, 0.0, 0.3631], ["Ga", 0.6667, 0.3333, 0.3631], ["Ga", 0.8333, 0.6667, 0.3631], ["Ga", 0.8333, 0.1667, 0.3631], ["N", 0.1667, 0.6667, 0.3499], ["N", 0.3333, 1.0, 0.3499], ["N", 0.1667, 0.1667, 0.3499], ["N", 0.3333, 0.5, 0.3499], ["N", 0.5, 0.8333, 0.3499], ["N", 0.5, 0.3333, 0.3499], ["N", 0.6667, 0.6667, 0.3499], ["N", 0.8333, 1.0, 0.3499], ["N", 0.6667, 0.1667, 0.3499], ["N", 0.8333, 0.5, 0.3499], ["N", 0.0, 0.8333, 0.3499], ["N", 1.0, 0.3333, 0.3499], ["H", 0.3333, 1.0, 0.329], ["H", 0.1667, 0.1667, 0.329], ["H", 0.3333, 0.5, 0.329], ["H", 0.5, 0.8333, 0.329], ["H", 0.6667, 0.6667, 0.329], ["H", 0.6667, 0.1667, 0.329], ["H", 0.8333, 0.5, 0.329], ["H", 0.0, 0.8333, 0.329], ["H", 1.0, 0.3333, 0.329], ["Ga", 0.0036, 0.4999, 0.0007], ["Ga", 0.1672, 0.8313, 0.0001], ["Ga", 0.9976, 0.9916, 0.9964], ["Ga", 0.1671, 0.3249, 0.9994], ["Ga", 0.3309, 0.6615, 0.0017], ["Ga", 0.3298, 0.1572, 0.9995], ["Ga", 0.4938, 0.4942, 0.9943], ["Ga", 0.6632, 0.8275, 0.0063], ["Ga", 0.5001, 0.9969, 0.0015], ["Ga", 0.6712, 0.3321, 0.9983], ["Ga", 0.8363, 0.6653, 0.9985], ["Ga", 0.8344, 0.1648, 0.0048], ["N", 0.1658, 0.6656, 0.0142], ["N", 0.3338, 0.9951, 0.0141], ["N", 0.1627, 0.1577, 0.0131], ["N", 0.3323, 0.4938, 0.0131], ["N", 0.4994, 0.8301, 0.0148], ["N", 0.501, 0.3287, 0.0109], ["N", 0.6652, 0.6607, 0.0118], ["N", 0.8326, 0.9965, 0.0129], ["N", 0.6684, 0.166, 0.0134], ["N", 0.8336, 0.4976, 0.0129], ["N", 0.9994, 0.8297, 0.013], ["N", 0.0012, 0.3303, 0.0133], ["Ga", 0.1664, 0.6673, 0.0536], ["Ga", 0.3323, 0.9995, 0.0535], ["Ga", 0.1663, 0.1654, 0.0526], ["Ga", 0.3339, 0.4986, 0.0527], ["Ga", 0.4984, 0.8328, 0.0545], ["Ga", 0.4998, 0.3329, 0.0516], ["Ga", 0.666, 0.6626, 0.0529], ["Ga", 0.8354, 0.9999, 0.0542], ["Ga", 0.6659, 0.1676, 0.0538], ["Ga", 0.8331, 0.4998, 0.0528], ["Ga", 0.0001, 0.8329, 0.0527], ["Ga", 0.0023, 0.3348, 0.0537], ["N", 0.0, 0.5, 0.0665], ["N", 0.1667, 0.8333, 0.0665], ["N", 0.0, 0.0, 0.0665], ["N", 0.1667, 0.3333, 0.0665], ["N", 0.3333, 0.6667, 0.0665], ["N", 0.3333, 0.1667, 0.0665], ["N", 0.5, 0.5, 0.0665], ["N", 0.6667, 0.8333, 0.0665], ["N", 0.5, 0.0, 0.0665], ["N", 0.6667, 0.3333, 0.0665], ["N", 0.8333, 0.6667, 0.0665], ["N", 0.8333, 0.1667, 0.0665], ["Ga", 0.0, 0.5, 0.1067], ["Ga", 0.1667, 0.8333, 0.1067], ["Ga", 0.0, 0.0, 0.1067], ["Ga", 0.1667, 0.3333, 0.1067], ["Ga", 0.3333, 0.6667, 0.1067], ["Ga", 0.3333, 0.1667, 0.1067], ["Ga", 0.5, 0.5, 0.1067], ["Ga", 0.6667, 0.8333, 0.1067], ["Ga", 0.5, 0.0, 0.1067], ["Ga", 0.6667, 0.3333, 0.1067], ["Ga", 0.8333, 0.6667, 0.1067], ["Ga", 0.8333, 0.1667, 0.1067], ["N", 0.1667, 0.6667, 0.1199], ["N", 0.3333, 1.0, 0.1199], ["N", 0.1667, 0.1667, 0.1199], ["N", 0.3333, 0.5, 0.1199], ["N", 0.5, 0.8333, 0.1199], ["N", 0.5, 0.3333, 0.1199], ["N", 0.6667, 0.6667, 0.1199], ["N", 0.8333, 1.0, 0.1199], ["N", 0.6667, 0.1667, 0.1199], ["N", 0.8333, 0.5, 0.1199], ["N", 0.0, 0.8333, 0.1199], ["N", 1.0, 0.3333, 0.1199], ["Ga", 0.1667, 0.6667, 0.1601], ["Ga", 0.3333, 1.0, 0.1601], ["Ga", 0.1667, 0.1667, 0.1601], ["Ga", 0.3333, 0.5, 0.1601], ["Ga", 0.5, 0.8333, 0.1601], ["Ga", 0.5, 0.3333, 0.1601], ["Ga", 0.6667, 0.6667, 0.1601], ["Ga", 0.8333, 1.0, 0.1601], ["Ga", 0.6667, 0.1667, 0.1601], ["Ga", 0.8333, 0.5, 0.1601], ["Ga", 0.0, 0.8333, 0.1601], ["Ga", 1.0, 0.3333, 0.1601], ["N", 0.0, 0.5, 0.1733], ["N", 0.1667, 0.8333, 0.1733], ["N", 0.0, 0.0, 0.1733], ["N", 0.1667, 0.3333, 0.1733], ["N", 0.3333, 0.6667, 0.1733], ["N", 0.3333, 0.1667, 0.1733], ["N", 0.5, 0.5, 0.1733], ["N", 0.6667, 0.8333, 0.1733], ["N", 0.5, 0.0, 0.1733], ["N", 0.6667, 0.3333, 0.1733], ["N", 0.8333, 0.6667, 0.1733], ["N", 0.8333, 0.1667, 0.1733], ["Ga", 0.0, 0.5, 0.2135], ["Ga", 0.1667, 0.8333, 0.2135], ["Ga", 0.0, 0.0, 0.2135], ["Ga", 0.1667, 0.3333, 0.2135], ["Ga", 0.3333, 0.6667, 0.2135], ["Ga", 0.3333, 0.1667, 0.2135], ["Ga", 0.5, 0.5, 0.2135], ["Ga", 0.6667, 0.8333, 0.2135], ["Ga", 0.5, 0.0, 0.2135], ["Ga", 0.6667, 0.3333, 0.2135], ["Ga", 0.8333, 0.6667, 0.2135], ["Ga", 0.8333, 0.1667, 0.2135], ["N", 0.1667, 0.6667, 0.2266], ["N", 0.3333, 1.0, 0.2266], ["N", 0.1667, 0.1667, 0.2266], ["N", 0.3333, 0.5, 0.2266], ["N", 0.5, 0.8333, 0.2266], ["N", 0.5, 0.3333, 0.2266], ["N", 0.6667, 0.6667, 0.2266], ["N", 0.8333, 1.0, 0.2266], ["N", 0.6667, 0.1667, 0.2266], ["N", 0.8333, 0.5, 0.2266], ["N", 0.0, 0.8333, 0.2266], ["N", 1.0, 0.3333, 0.2266], ["H", 0.3333, 1.0, 0.2476], ["H", 0.1667, 0.1667, 0.2476], ["H", 0.3333, 0.5, 0.2476], ["H", 0.5, 0.8333, 0.2476], ["H", 0.6667, 0.6667, 0.2476], ["H", 0.6667, 0.1667, 0.2476], ["H", 0.8333, 0.5, 0.2476], ["H", 0.0, 0.8333, 0.2476], ["H", 1.0, 0.3333, 0.2476], ["O", 0.9642, 0.1585, 0.7093], ["O", 0.6657, 0.1594, 0.797], ["Mg", 0.2501, 0.1293, 0.8375], ["Mg", 0.717, 0.4223, 0.8896], ["Mg", 0.9092, 0.9093, 0.838], ["O", 0.5741, 0.3105, 0.8589], ["Mg", 0.6095, 0.7565, 0.7018], ["Mg", 0.6634, 0.393, 0.6704], ["O", 0.5385, 0.4969, 0.8248], ["N", 0.0714, 0.0747, 0.8143], ["N", 0.85, 0.1987, 0.9317], ["Mg", 0.2996, 0.5035, 0.9487], ["O", 0.1803, 0.7512, 0.8154], ["O", 0.1629, 0.838, 0.614], ["N", 0.9811, 0.9743, 0.9584], ["O", 0.5076, 0.5138, 0.6162], ["O", 0.5211, 0.5644, 0.7181], ["Mg", 0.8598, 0.8041, 0.9318], ["Mg", 0.5999, 0.8132, 0.7734], ["Mg", 0.1108, 0.2829, 0.8098], ["Mg", 0.3523, 0.2824, 0.9401], ["O", 0.7168, 0.8528, 0.7385], ["Mg", 0.9984, 0.3453, 0.628], ["O", 0.3308, 0.6708, 0.9652], ["O", 0.369, 0.8286, 0.9108], ["Mg", 0.532, 0.9871, 0.6836], ["N", 0.3059, 0.1611, 0.6172], ["O", 0.6749, 0.8396, 0.6146], ["Mg", 0.0116, 0.4974, 0.8849], ["Al", 0.4153, 0.4861, 0.8488], ["Mg", 0.338, 0.0012, 0.6297], ["O", 0.8457, 0.1759, 0.6129], ["Mg", 0.7311, 0.7291, 0.8748], ["N", 0.2306, 0.981, 0.8657], ["Mg", 0.6938, 0.6712, 0.8056], ["O", 0.7519, 0.3306, 0.6945], ["N", 0.7492, 0.8881, 0.8043], ["N", 0.8114, 0.681, 0.8399], ["O", 0.1066, 0.6391, 0.6994], ["N", 0.5211, 0.2803, 0.7521], ["O", 0.5037, 0.6258, 0.8729], ["Al", 0.9256, 0.0088, 0.7884], ["Mg", 0.3066, 0.15, 0.6733], ["Mg", 0.1786, 0.3127, 0.8889], ["Al", 0.8828, 0.7429, 0.6824], ["O", 0.897, 0.7482, 0.7187], ["O", 0.1709, 0.8362, 0.9615], ["Mg", 0.349, 0.6727, 0.8882], ["Al", 0.8779, 0.3715, 0.9425], ["O", 0.1621, 0.3297, 0.6141], ["Mg", 0.0578, 0.5247, 0.7391], ["O", 0.5289, 0.3532, 0.9127], ["O", 0.6991, 0.049, 0.6596], ["Mg", 0.1551, 0.5562, 0.8272], ["Al", 0.5665, 0.2503, 0.7877], ["O", 0.7353, 0.7596, 0.6706], ["N", 0.1781, 0.6767, 0.8666], ["O", 0.7066, 0.3267, 0.9598], ["Mg", 0.0561, 0.0495, 0.695], ["Al", 0.7003, 0.4693, 0.8363], ["O", 0.0688, 0.6758, 0.7621], ["Mg", 0.812, 0.1909, 0.6884], ["Mg", 0.689, 0.2681, 0.7325], ["O", 0.0085, 0.5015, 0.9633], ["Mg", 0.555, 0.1453, 0.8397], ["O", 0.9752, 0.3514, 0.6667], ["O", 0.2907, 0.4731, 0.6723], ["N", 0.9006, 0.9479, 0.8807], ["Mg", 0.3516, 0.8352, 0.9488], ["Mg", 0.4873, 0.3326, 0.6274], ["O", 0.4221, 0.7997, 0.762], ["O", 0.7131, 0.6398, 0.9108], ["N", 0.3382, 0.6644, 0.6175], ["O", 0.0658, 0.8519, 0.9162], ["O", 0.7438, 0.1391, 0.8528], ["Al", 0.8856, 0.314, 0.8458], ["N", 0.6282, 0.0654, 0.7222], ["Mg", 0.2543, 0.7983, 0.7776], ["Mg", 0.8017, 0.0626, 0.7367], ["Mg", 0.6509, 0.1301, 0.9437], ["N", 0.4811, 0.4841, 0.9562], ["Mg", 0.6664, 0.4924, 0.943], ["Mg", 0.0151, 0.159, 0.9414], ["Al", 0.8289, 0.7895, 0.7472], ["Al", 0.3674, 0.1464, 0.7329], ["Al", 0.4548, 0.9134, 0.7325], ["Mg", 0.5824, 0.4991, 0.7503], ["N", 0.4347, 0.7899, 0.7027], ["O", 0.0038, 0.5134, 0.6137], ["Al", 0.2805, 0.8523, 0.8441], ["O", 0.3697, 0.0089, 0.6701], ["Mg", 0.1106, 0.3119, 0.6833], ["N", 0.2579, 0.1993, 0.7133], ["N", 0.1835, 0.1449, 0.9132], ["Mg", 0.8451, 0.5298, 0.6266], ["Mg", 0.6574, 0.996, 0.8224], ["O", 0.9945, 0.0168, 0.6147], ["Al", 0.0833, 0.9893, 0.8897], ["O", 0.4607, 0.9399, 0.837], ["Mg", 0.9861, 0.6652, 0.8449], ["N", 0.6741, 0.3452, 0.621], ["O", 0.1307, 0.1735, 0.6614], ["O", 0.9115, 0.1446, 0.7711], ["N", 0.5018, 0.0044, 0.6143], ["O", 0.4021, 0.162, 0.8077], ["N", 0.8687, 0.3763, 0.7543], ["Al", 0.1474, 0.9913, 0.9447], ["Mg", 0.3904, 0.4549, 0.7957], ["O", 0.8378, 0.6538, 0.9607], ["Mg", 0.5078, 0.8421, 0.6275], ["N", 0.9811, 0.3604, 0.8132], ["O", 0.513, 0.99, 0.9647], ["Mg", 0.0065, 0.6623, 0.944], ["Mg", 0.8671, 0.536, 0.7754], ["Mg", 0.6783, 0.682, 0.6327], ["O", 0.3034, 0.1202, 0.9625], ["Mg", 0.8537, 0.1152, 0.8852], ["Mg", 0.3966, 0.6155, 0.7416], ["Mg", 0.2126, 0.8513, 0.6909], ["N", 0.2973, 0.9535, 0.7371], ["O", 0.3121, 0.3099, 0.8615], ["O", 0.8908, 0.4917, 0.9166], ["Mg", 0.1428, 0.2748, 0.7408], ["O", 0.9856, 0.9324, 0.7613], ["Mg", 0.3326, 0.4972, 0.6333], ["O", 0.2858, 0.4835, 0.8259], ["Mg", 0.2651, 0.6067, 0.6943], ["Mg", 0.3971, 0.4096, 0.6956], ["O", 0.84, 0.5774, 0.6658], ["O", 0.5075, 0.6057, 0.7732], ["O", 0.2978, 0.4915, 0.9089], ["N", 0.8545, 0.4583, 0.8566], ["Mg", 0.2275, 0.1217, 0.7847], ["Mg", 0.0163, 0.8614, 0.6317], ["O", 0.0065, 0.3161, 0.8744], ["O", 0.2038, 0.4735, 0.7285], ["O", 0.165, 0.3167, 0.962], ["Al", 0.152, 0.1704, 0.6264], ["Mg", 0.2155, 0.8355, 0.8949], ["Mg", 0.9355, 0.4886, 0.6847], ["Mg", 0.8171, 0.0084, 0.6337], ["Mg", 0.0794, 0.8289, 0.7413], ["Al", 0.8585, 0.271, 0.7841], ["O", 0.2344, 0.2997, 0.777], ["O", 0.8459, 0.6967, 0.6139], ["O", 0.7, 0.4145, 0.8017], ["O", 0.7657, 0.6412, 0.7679], ["Mg", 0.1739, 0.6774, 0.6243], ["N", 0.0565, 0.8862, 0.6727], ["Mg", 0.504, 0.5357, 0.9099], ["Mg", 0.4003, 0.2255, 0.8844], ["Mg", 0.6727, 0.162, 0.6293], ["O", 0.4726, 0.3386, 0.6675]]}, "definitions": "The barrier for holes is the channel's valence edge less the insulator's, and that for electrons is the insulator's conduction edge less the channel's. By our own rule, the glass's valence edge passes over one filled level for every 20 anions, which in oxides usually puts it 0.2 to 0.7 eV under the highest, and with nitrogen can put it further. Its conduction edge passes over up to as many empty levels that are spread over fewer than ten atoms.", "run_times": ["r²SCAN and HSE06 on the channel's crystal (4 atoms): 11 s on 16 vCPUs (Intel Xeon).", "melt, quench and vibrations of the glass with PET-MAD, 6 runs (137 atoms): 3,003 to 3,242 s each on 4 vCPUs (AMD EPYC).", "r²SCAN relaxation of the glass in the DFT code, 6 runs (137 atoms): 147 to 644 s each on 16 vCPUs (Intel Xeon).", "levels of the glass in the DFT code, once with HSE06 and twice with dielectric-dependent PBE0, 6 runs (137 atoms): 400 to 563 s each on 16 vCPUs (Intel Xeon).", "melt and quench of the insulator on the channel with PET-MAD, 10 runs (321 atoms): 620 to 3,644 s each on 16 vCPUs (AMD EPYC, Intel Xeon).", "r²SCAN relaxation of the stack in the DFT code, 10 runs (411 atoms): 409 to 1,240 s each on 16 vCPUs (Intel Xeon)."]}